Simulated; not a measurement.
{"formula": "Zr6RuN", "space_group": "P-1", "property": "Bader charges", "method": {"name": "r²SCAN, with Bader's analysis of the density", "program": "our DFT code", "known_error": "In our tests on over 100 crystals, our DFT code's and VASP's mean charges of an element differed by 0.01 e in the median, and by about 0.3 e at most, in perchlorates, where our DFT code's match a calculation with all the electrons."}, "notes": ["Sites are numbered by element in the order of the structure's list, and are given only where an element's atoms differ by 0.05 e or more.", "A Bader charge is not an oxidation state: in a salt it's usually smaller, and in an alloy it also counts how the atoms share the space.", "Our own script averages the atoms' charges, and gives any maximum of the density on a bond between two like atoms of a non-metal or metalloid to those atoms.", "Electrons between the atoms, as in an electride, count as an atom's unless the density has a maximum there."], "structure": {"cell": {"a": 5.079, "b": 5.749, "c": 5.855, "alpha": 97.48, "beta": 113.6, "gamma": 90.95}, "sites": [["Zr", "2i", 0.1098, 0.6373, 0.2369], ["Zr", "2i", 0.2584, 0.1759, 0.513], ["Zr", "2i", 0.4376, 0.7137, 0.8406], ["Ru", "1a", 0, 0, 0], ["N", "1h", 0.5, 0.5, 0.5]], "relaxed_in": "r²SCAN", "starting_structure": "a calculated one from the Alexandria database"}, "values": {"mean_charges_e": {"Zr": 0.75, "Ru": -2.56, "N": -1.94}, "charges_of_unlike_sites_e": {"Zr1": 0.33, "Zr2": 0.86, "Zr3": 1.06}, "mean_basin_volumes_Å3": {"Zr": 18.8, "Ru": 30.2, "N": 12.0}}, "ground_state": {"method": "r²SCAN", "program": "our DFT code", "energy_above_hull_meV_per_atom": 61, "magnetic_order": "none"}, "run_times": {"this_property": ["Our DFT code, r²SCAN single point with Bader charges (8 atoms, 640 k-points): 43 s on 16 vCPUs (Intel Xeon)."]}}